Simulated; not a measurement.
{"material": "amorphous SiO₂/largely crystalline HfO₂ with an oxide layer of 50% B and 50% Sc", "family": "dipole layers between amorphous silica and largely crystalline hafnia", "design": {"dopant": "B", "codopant": "Sc", "share": 50}, "added_cations_1e14_per_cm2": {"B": 3.63, "Sc": 3.63}, "method": "Learned potentials made this structure. NEP89 quenched the two films, and PET-MAD relaxed them, and then, with every mass set to 25 u, melted the middle of the stack at 5000 K, held it at 3200 K for 4.5 ps, cooled it to 1400 K in 9 ps and then to 100 K, and relaxed it. r²SCAN at 500 eV (PAW, Γ point, dipole correction) then relaxed it for up to 12 steps, towards 0.12 eV/Å. Atoms tagged 0 stayed where the potentials put them, and those tagged 2 moved as one body. The undoped stacks' and crystalline oxides' values were calculated beforehand in the DFT code, with the same PAW files. A threshold shift is the vacuum step of a blank, which is the same stack with a layer of HfO₂, less this stack's.", "check_against_measurements": "This method missed its check: for six elements, differences between mean shifts were 0.32 V off, where 0.25 was allowed and predicting no change gives 0.44. That supports a large change's direction, and not its size. The other quantities are unchecked. No measured shift was compared for B. Measured with Sc alone, in other stacks: −0.05 V for a whole film of its oxide, with fixed charge taken out (Adachi et al., ECS Transactions 11(4), 157, 2007).", "limits": "There is no silicon channel, gate metal or fixed charge, and the layer was put at the interface by hand. The potentials have no explicit long-range electrostatics. PET-MAD's energies favour large dipoles more than r²SCAN's do, so it probably exaggerates differences between layers. The slab's free faces can set its gap. The melt's height is fixed by an assumed volume for each oxide, which the added thickness mostly repeats.", "note": "This is one small glass. Its step scatters from glass to glass by 0.6 to 1.2 V, depending on the layer, so only the mean of many is a prediction. A state's shares are as the DFT code divides it among the atoms, and another division would give other shares.", "zero_of_the_shifts": "The blank only adds HfO₂ to HfO₂, which should shift nothing, yet its vacuum step lies 0.26 ± 0.05 V from that of the stack with no layer, for an unknown cause. So the zero of these shifts is unsure by about that much, and those from the blank were mostly more negative than the measured ones. This layer's mean shift is negative from the blank and positive from the stack with no layer, so the calculation doesn't show which way it moves a threshold.", "threshold_shift_of_all_cells_V": {"mean": -0.208, "standard_error": 0.075, "cells": 126, "mean_from_the_stack_with_no_layer": 0.061}, "r2SCAN": {"vacuum_step_hafnia_less_silica_eV": -1.737, "slab_gap_eV": 2.392, "highest_filled_state_shares": {"O": 0.94, "Si": 0.06, "Hf": 0.0, "Sc": 0.0, "B": 0.0}, "lowest_empty_state_shares": {"O": 0.4, "Si": 0.0, "Hf": 0.6, "Sc": 0.0, "B": 0.0}, "threshold_shift_V": 0.06, "largest_force_left_eV_per_angstrom": 2.603, "dopants": {"B": {"effective_coordination_number": 2.67, "oxygen_bond_angstrom": 1.367, "share_of_its_oxygens_on_Si": 0.4, "share_of_its_oxygens_on_Hf": 0.4}, "Sc": {"effective_coordination_number": 4.67, "oxygen_bond_angstrom": 2.062, "share_of_its_oxygens_on_Si": 0.31, "share_of_its_oxygens_on_Hf": 0.56}}, "Si_O_Si_bridges": 43, "oxygens_on_one_Si": 10, "O_O_bonds": 0}, "structure_from_the_learned_potentials": {"cell_angstrom": [10.5, 10.5, 29.0], "elements": "O O O O Si O O Si Si Si O O Si O O O O Si Si O O O O O Si Si O Si O O O O O Si Si Si O Si Si Si Si O O O O O O Si O O O O O O O O O O Si Si Si O O Si O O Si O O O Si O O O Hf O O Hf O O O Hf O O Hf O Hf Hf O O O O Hf Hf Hf O O O Hf Hf O O O O O O O Hf Hf Hf Hf O O Hf Hf O O O O Hf O O Hf Hf O Hf O Hf O O O Hf O O O O O O Hf O O O O O O Sc O O B O Sc O O O O O B O B O Sc B O Sc", "tags": "01001011111001110110111010011010100000000111001001101010000100000110111021211212122221222112111221122222221111111222111112112112121212122222121111111111111111111111", "positions_angstrom": [[6.782, 2.084, 7.635], [9.441, 8.568, 10.731], [2.41, 1.189, 8.432], [6.141, 0.869, 5.395], [4.13, 6.19, 12.101], [6.708, 7.78, 6.664], [5.511, 6.979, 12.584], [9.152, 1.148, 11.994], [9.762, 4.622, 9.719], [7.176, 6.823, 12.374], [4.184, 3.362, 9.856], [4.824, 8.987, 5.516], [7.979, 6.825, 7.082], [6.782, 3.379, 14.363], [4.352, 5.829, 10.497], [0.6, 3.83, 10.253], [10.348, 5.186, 8.317], [2.431, 0.482, 9.87], [8.729, 7.273, 10.006], [9.706, 1.882, 8.038], [1.249, 1.239, 10.629], [8.204, 8.035, 12.981], [9.702, 6.08, 10.498], [5.014, 4.557, 7.832], [6.461, 2.153, 13.313], [10.426, 5.354, 6.702], [1.465, 5.712, 6.25], [0.969, 2.695, 11.27], [2.148, 9.423, 9.508], [2.702, 5.34, 8.528], [8.432, 3.809, 9.836], [10.083, 3.88, 6.145], [10.28, 2.274, 12.342], [9.359, 0.531, 8.872], [7.016, 2.098, 6.022], [4.957, 0.007, 6.124], [5.346, 5.989, 5.574], [6.513, 0.741, 8.492], [1.21, 9.049, 8.156], [5.143, 7.518, 6.183], [9.977, 2.309, 6.491], [7.3, 7.02, 10.747], [3.4, 6.624, 17.392], [4.053, 4.894, 13.092], [9.336, 6.486, 6.206], [7.905, 10.429, 8.511], [3.73, 0.856, 10.838], [2.366, 6.455, 7.401], [0.948, 1.643, 6.156], [7.803, 1.782, 12.538], [6.038, 1.282, 9.93], [7.331, 5.355, 7.271], [0.649, 5.854, 13.195], [8.602, 1.874, 5.682], [7.823, 5.541, 13.076], [1.222, 7.476, 7.946], [6.362, 3.542, 5.622], [3.753, 7.246, 7.047], [2.174, 0.802, 6.836], [3.761, 4.131, 14.485], [5.979, 4.816, 6.552], [10.334, 9.829, 8.431], [5.356, 10.391, 7.721], [4.13, 4.898, 9.149], [1.809, 9.721, 6.808], [2.673, 6.989, 12.338], [4.841, 2.109, 10.622], [3.577, 0.885, 6.016], [9.181, 0.893, 10.426], [5.301, 2.476, 12.147], [9.554, 8.708, 12.341], [8.545, 7.534, 8.402], [7.56, 5.54, 21.778], [1.587, 0.207, 16.049], [2.308, 6.659, 22.075], [0.852, 4.648, 18.123], [0.489, 1.819, 17.837], [9.31, 1.408, 22.076], [6.269, 9.311, 19.113], [7.558, 8.066, 21.586], [8.989, 10.208, 16.304], [4.058, 4.076, 23.175], [4.05, 2.819, 21.592], [5.809, 8.032, 23.538], [2.308, 1.411, 22.076], [10.215, 3.307, 14.68], [5.81, 6.658, 22.07], [4.058, 9.325, 23.173], [2.311, 5.225, 23.605], [2.218, 7.102, 19.976], [3.72, 9.517, 14.484], [0.555, 8.066, 21.589], [7.452, 7.843, 19.46], [1.638, 6.034, 16.39], [4.21, 2.896, 19.478], [5.812, 5.224, 23.598], [0.556, 2.817, 21.594], [5.829, 7.184, 16.222], [5.651, 0.299, 18.082], [5.81, 1.408, 22.075], [9.309, 2.781, 23.546], [2.306, 8.033, 23.544], [5.808, 10.472, 23.601], [2.31, 10.474, 23.602], [4.058, 0.294, 21.782], [7.558, 2.816, 21.59], [9.422, 1.63, 19.936], [9.562, 5.671, 17.914], [7.482, 2.804, 19.46], [0.558, 3.086, 19.353], [3.888, 6.335, 19.251], [10.083, 5.759, 15.962], [7.602, 1.309, 18.054], [0.558, 9.321, 23.173], [7.559, 9.321, 23.171], [9.31, 10.471, 23.603], [5.929, 3.903, 19.038], [9.08, 9.198, 19.178], [3.192, 4.544, 19.361], [9.539, 0.424, 18.271], [9.338, 6.746, 19.855], [7.559, 0.291, 21.784], [1.365, 2.5, 14.069], [2.337, 0.557, 17.769], [9.308, 8.03, 23.541], [0.468, 8.159, 19.493], [4.104, 1.725, 17.829], [7.56, 4.074, 23.171], [5.769, 1.463, 19.931], [9.308, 5.224, 23.6], [2.281, 1.888, 19.784], [0.559, 4.073, 23.178], [0.997, 9.949, 18.803], [5.808, 2.784, 23.543], [5.804, 6.702, 19.926], [0.559, 0.29, 21.783], [0.561, 5.538, 21.784], [2.308, 2.783, 23.548], [9.311, 6.657, 22.071], [4.05, 8.068, 21.588], [6.478, 10.028, 16.298], [4.058, 5.542, 21.783], [0.464, 7.197, 17.796], [1.861, 0.648, 13.442], [2.038, 3.21, 12.345], [9.521, 5.041, 14.098], [2.342, 4.533, 15.196], [7.186, 5.16, 15.945], [6.318, 4.339, 15.223], [7.69, 6.702, 17.663], [1.709, 9.463, 14.486], [9.038, 4.001, 18.986], [0.594, 8.212, 12.865], [3.919, 9.678, 17.567], [9.539, 10.273, 12.781], [5.828, 0.899, 14.053], [7.732, 10.132, 16.196], [4.989, 4.489, 15.485], [6.816, 6.381, 16.574], [2.163, 7.641, 15.402], [4.113, 8.239, 16.068], [1.328, 6.91, 12.772], [3.507, 2.515, 14.418], [3.963, 0.714, 13.453]]}, "structure_after_r2SCAN": {"cell_angstrom": [10.5, 10.5, 29.0], "elements": "O O O O Si O O Si Si Si O O Si O O O O Si Si O O O O O Si Si O Si O O O O O Si Si Si O Si Si Si Si O O O O O O Si O O O O O O O O O O Si Si Si O O Si O O Si O O O Si O O O Hf O O Hf O O O Hf O O Hf O Hf Hf O O O O Hf Hf Hf O O O Hf Hf O O O O O O O Hf Hf Hf Hf O O Hf Hf O O O O Hf O O Hf Hf O Hf O Hf O O O Hf O O O O O O Hf O O O O O O Sc O O B O Sc O O O O O B O B O Sc B O Sc", "tags": "01001011111001110110111010011010100000000111001001101010000100000110111021211212122221222112111221122222221111111222111112112112121212122222121111111111111111111111", "positions_angstrom": [[6.782, 2.084, 7.635], [9.233, 8.659, 10.665], [2.41, 1.189, 8.432], [6.141, 0.869, 5.395], [4.034, 6.177, 12.082], [6.708, 7.78, 6.664], [5.359, 7.064, 12.51], [9.176, 1.135, 11.975], [9.778, 4.657, 9.755], [6.994, 6.813, 12.259], [4.193, 3.363, 9.881], [4.824, 8.987, 5.516], [7.979, 6.825, 7.082], [6.74, 3.278, 14.347], [4.306, 5.821, 10.495], [0.681, 4.022, 10.363], [10.348, 5.186, 8.317], [2.362, 0.525, 9.878], [8.638, 7.291, 9.986], [9.706, 1.882, 8.038], [1.231, 1.417, 10.557], [8.068, 7.971, 12.895], [9.671, 6.165, 10.499], [5.014, 4.557, 7.832], [6.471, 2.079, 13.282], [10.426, 5.354, 6.702], [1.465, 5.712, 6.25], [0.974, 2.817, 11.332], [2.1, 9.454, 9.543], [2.702, 5.34, 8.528], [8.538, 3.79, 10.035], [10.083, 3.88, 6.145], [10.241, 2.292, 12.347], [9.359, 0.531, 8.872], [7.016, 2.098, 6.022], [4.957, 0.007, 6.124], [5.346, 5.989, 5.574], [6.513, 0.741, 8.492], [1.21, 9.049, 8.156], [5.143, 7.518, 6.183], [9.977, 2.309, 6.491], [7.17, 7.026, 10.645], [2.688, 6.613, 16.922], [4.001, 4.91, 13.107], [9.336, 6.486, 6.206], [7.905, 10.429, 8.511], [3.697, 0.867, 10.811], [2.366, 6.455, 7.401], [0.948, 1.643, 6.156], [7.8, 1.733, 12.506], [6.034, 1.263, 9.94], [7.331, 5.355, 7.271], [0.616, 5.851, 13.233], [8.602, 1.874, 5.682], [7.505, 5.432, 12.858], [1.222, 7.476, 7.946], [6.362, 3.542, 5.622], [3.753, 7.246, 7.047], [2.174, 0.802, 6.836], [3.554, 4.036, 14.411], [5.979, 4.816, 6.552], [10.334, 9.829, 8.431], [5.356, 10.391, 7.721], [4.13, 4.898, 9.149], [1.809, 9.721, 6.808], [2.565, 6.952, 12.304], [4.829, 2.086, 10.607], [3.577, 0.885, 6.016], [9.211, 0.84, 10.433], [5.266, 2.349, 12.18], [9.392, 8.678, 12.264], [8.545, 7.534, 8.402], [6.575, 5.567, 21.243], [0.991, 0.69, 15.392], [1.323, 6.686, 21.54], [-0.127, 4.579, 17.564], [-0.566, 1.782, 17.294], [8.325, 1.435, 21.541], [5.3, 9.382, 18.782], [6.573, 8.093, 21.051], [7.645, 10.544, 15.654], [3.073, 4.102, 22.64], [3.065, 2.846, 21.057], [4.824, 8.059, 23.003], [1.323, 1.437, 21.541], [10.092, 3.403, 14.599], [4.826, 6.685, 21.535], [3.073, 9.352, 22.638], [1.326, 5.252, 23.07], [1.26, 7.135, 19.444], [3.347, 9.517, 14.184], [-0.43, 8.093, 21.054], [6.519, 7.922, 18.971], [0.948, 6.088, 15.765], [3.21, 2.946, 18.96], [4.827, 5.251, 23.063], [-0.428, 2.843, 21.059], [5.084, 6.958, 15.608], [4.624, 0.292, 17.695], [4.825, 1.435, 21.54], [8.324, 2.808, 23.011], [1.321, 8.059, 23.009], [4.824, 10.499, 23.066], [1.325, 10.501, 23.067], [3.073, 0.32, 21.248], [6.573, 2.843, 21.056], [8.363, 1.636, 19.371], [8.686, 5.658, 17.212], [6.474, 2.886, 18.922], [-0.507, 3.072, 18.786], [2.944, 6.292, 18.799], [9.399, 5.828, 15.33], [6.488, 1.433, 17.507], [-0.426, 9.348, 22.638], [6.574, 9.347, 22.636], [8.325, 10.498, 23.068], [4.889, 4.01, 18.634], [8.1, 9.258, 18.66], [2.116, 4.542, 18.873], [8.406, 0.441, 17.616], [8.417, 6.776, 19.324], [6.575, 0.318, 21.249], [1.201, 2.414, 14.166], [1.343, 0.623, 17.333], [8.323, 8.056, 23.006], [-0.509, 8.139, 18.914], [3.118, 1.756, 17.337], [6.576, 4.101, 22.636], [4.779, 1.541, 19.448], [8.323, 5.25, 23.065], [1.263, 1.842, 19.256], [-0.425, 4.1, 22.642], [-0.08, 9.881, 18.011], [4.823, 2.81, 23.008], [4.861, 6.75, 19.39], [-0.425, 0.316, 21.248], [-0.424, 5.565, 21.249], [1.323, 2.81, 23.013], [8.326, 6.684, 21.536], [3.065, 8.095, 21.054], [5.27, 9.772, 16.028], [3.073, 5.569, 21.248], [-0.353, 7.142, 17.238], [1.868, 0.703, 13.005], [1.977, 3.29, 12.465], [9.313, 4.879, 13.555], [2.131, 4.433, 15.098], [6.837, 5.175, 15.839], [6.11, 4.199, 15.16], [6.934, 7.031, 17.157], [1.337, 9.626, 14.024], [8.039, 4.046, 18.395], [0.437, 8.121, 12.639], [2.854, 9.676, 17.284], [9.515, 10.229, 12.79], [5.91, 0.748, 14.029], [6.376, 10.296, 15.421], [4.797, 4.202, 15.445], [6.168, 6.449, 16.149], [1.565, 7.841, 15.093], [3.527, 8.287, 15.781], [1.237, 6.91, 12.719], [3.414, 2.407, 14.348], [3.826, 0.7, 13.276]]}, "run_times": ["melt and quench of 2 cells with the learned potential PET-MAD, 64 runs (164 atoms): 2,344 to 6,112 s each on 4 vCPUs (AMD EPYC, Intel Xeon).", "r²SCAN relaxation, 128 runs (164 atoms): 100 to 1,274 s each on 16 vCPUs (AMD EPYC, Intel Xeon).", "HSE06 single point, 4 runs (164 atoms): 484 to 896 s each on 16 vCPUs (AMD EPYC, Intel Xeon)."]}